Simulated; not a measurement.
{"title": "The residual resistivity of Rh (fcc) with S on sites of Rh, 12.0 for each 100 of all its sites", "composition, at.%": {"Rh": 88.0, "S": 12.0}, "the perfect crystal": "Rh (fcc), Fm-3m (225)", "series": ["The residual resistivity of Rh (fcc) with S on sites of Rh", "The residual resistivity of Rh (fcc) with defects, about 12 for each 100 of all the crystal's sites", "The residual resistivity of metals with S on sites of the host, about 12 for each 100 of all the crystal's sites"], "method": "The Kubo–Greenwood formula, summed by our own script on the levels and velocities of plane-wave PAW DFT in VASP 6.6.1, in r²SCAN, PBEsol and LDA, all on structures that PBEsol relaxed at 400 eV on 2×2×2 k-points. Each method has one self-consistent run on each cell, on 8 other inequivalent k-points, at 400 eV, with a Gaussian smearing of 0.1 eV and the PBE PAW datasets S and Rh. The runs have no spin, and no moments were tried. A periodic cell conducts perfectly by itself, so each one's conductivity, as a mean over directions, was summed with an added scattering rate η of 0.1 to 0.5 eV (a Lorentzian's half width), and fitted to 1/(ρ + aη) + cη. The result is the cells' mean ρ, and the extrapolation is our own. The atoms are at rest, so it leaves out phonons, as well as grain boundaries, surfaces, spin–orbit coupling and localisation beyond the cell.", "structures found by": "Three supercells of different shapes each had 208 Rh sites. In each, 25 random Rh atoms were replaced by S. Each cell was shaken and relaxed on the learned potential PET-MAD, and PBEsol then relaxed its atoms and its cell. The disorder is frozen in, and wasn't annealed. We didn't calculate whether the crystal would hold so much, or would hold it in this form, so a real film may instead have other defects, clusters or a second phase.", "our tests": "We compared about 680 of our results with about 3 defects for each 100 sites, in PBEsol, with the dilute limit by another method and program, which they needn't match exactly. In hosts with ample carriers, about 530 defects with no spin gave a median of 0.99 times that limit, with four fifths between 0.78 and 1.22 times, and all between 0.3 and 2.5. Another 70 weak scatterers, whose limit is under 5 µΩ·cm, gave 0.8 to 2.3 times, and 34 that were run with spin 0.2 to 1.9. In semimetals and other hosts with few carriers, 46 gave 0.1 to 3.3 times. That leaves out the cases that we call unresolved and ten whose guests lay in another place, and no larger amount was compared. The functionals share these errors, so their spread is no bound on them.", "lab check": "This method narrowly passed its lab check on crystals. r²SCAN (or PBEsol, for three with moments) was off by a factor of 1.32 on average, where our limit for passing is 1.35, against the measured residual resistivities of 21 crystals with 2 to 26% of vacancies or solutes. It gave 0.6 to 1.3 times the measured value, but 3.5 times for one nitride whose perfect crystal is unstable. It put in the right order all ten pairs that differ only in amount, and whose measured values differ by over 20%. None had interstitials or exchanged atoms, and none was of NiAl, TiN, Ru, Mo, Rh or Ir.", "doubts": ["Some of these results are doubtful; see the notes after them."], "results": {"r²SCAN": {"the residual resistivity, in µΩ·cm": 50.3, "the same from each cell alone, µΩ·cm": [47.7, 50.2, 52.9], "the same from η of 0.2 to 0.6 eV, µΩ·cm": 50.2, "the same for the perfect crystal, which should give zero, µΩ·cm": 0.3, "states at the Fermi level, per eV and atom": 1.2, "the perfect crystal's states there": 1.1}, "PBEsol": {"the residual resistivity, in µΩ·cm": 49.0, "the same from each cell alone, µΩ·cm": [46.8, 48.9, 51.3], "the same from η of 0.2 to 0.6 eV, µΩ·cm": 49.0, "the same for the perfect crystal, which should give zero, µΩ·cm": 0.3, "states at the Fermi level, per eV and atom": 1.2, "the perfect crystal's states there": 1.2}, "LDA": {"the residual resistivity, in µΩ·cm": 48.8, "the same from each cell alone, µΩ·cm": [46.6, 48.7, 51.0], "the same from η of 0.2 to 0.6 eV, µΩ·cm": 48.7, "the same for the perfect crystal, which should give zero, µΩ·cm": 0.3, "states at the Fermi level, per eV and atom": 1.2, "the perfect crystal's states there": 1.2}}, "the methods' range, as % of their mean": 3, "the resistivity over the number of defects for each 100 of all the sites, µΩ·cm": {"r²SCAN": 4.2, "PBEsol": 4.1, "LDA": 4.1}, "each element's rough share of the states at the Fermi level within the atoms' spheres, in r²SCAN, %": {"Rh": 98, "S": 2}, "the relaxed cells, in PBEsol": {"density, g/cm³": 11.4, "the perfect crystal's density, g/cm³": 12.7, "swelling over the perfect crystal with as many sites, % by volume (unsure by 0.5 points or more)": 1.9, "the largest principal strain of any cell against the perfect crystal, at equal volumes, % (unsure by up to 2 points)": 0.7, "rms move of the atoms from their sites, Å": 0.29, "shortest and typical distance from an atom of the first element to the nearest of the second, Å": {"S–S": [2.98, 3.23], "S–Rh": [2.24, 2.29], "Rh–Rh": [2.48, 2.63]}}, "the first cell": {"vectors, Å": [[3.771, -9.49, 9.557], [3.754, -7.565, -11.435], [13.264, 5.726, 0.006]], "atoms, Å": [["S", 11.39, -5.97, 8.82], ["S", 19.0, -9.6, -1.36], ["S", 15.11, -10.95, -0.26], ["S", 7.22, -5.95, -9.5], ["S", 5.23, -9.49, -8.06], ["S", 10.91, -3.98, -8.25], ["S", 5.24, -11.37, -5.33], ["S", 15.22, -6.25, -1.85], ["S", 9.31, -12.69, 0.04], ["S", 6.34, -7.61, -5.76], ["S", 7.18, -9.42, -2.29], ["S", 13.23, -9.94, 3.36], ["S", 4.94, -5.59, -3.78], ["S", 9.41, -4.27, -1.73], ["S", 4.07, -9.28, 6.17], ["S", 5.64, -12.76, 4.16], ["S", 5.87, -3.74, -1.34], ["S", 7.44, -1.2, -2.55], ["S", 10.01, 0.1, -1.8], ["S", 3.79, -7.01, 0.0], ["S", 9.39, -1.99, 0.52], ["S", 8.97, -7.73, 5.68], ["S", 11.43, -5.76, 5.17], ["S", 13.36, -3.68, 6.32], ["S", 10.79, 3.84, 0.48], ["Rh", 16.87, -3.74, -9.64], ["Rh", 16.99, -5.6, -7.63], ["Rh", 17.02, -7.47, -5.74], ["Rh", 15.2, -11.34, -3.78], ["Rh", 17.07, -9.34, -3.88], ["Rh", 18.94, -7.42, -3.84], ["Rh", 17.28, -11.14, -1.93], ["Rh", 11.34, -5.77, -9.57], ["Rh", 13.0, -3.61, -9.28], ["Rh", 15.08, -1.87, -9.37], ["Rh", 9.47, -9.47, -7.61], ["Rh", 11.36, -7.57, -7.58], ["Rh", 13.2, -5.66, -7.58], ["Rh", 15.06, -3.76, -7.54], ["Rh", 9.47, -11.37, -5.72], ["Rh", 11.36, -9.45, -5.71], ["Rh", 13.25, -7.56, -5.68], ["Rh", 15.07, -5.66, -5.71], ["Rh", 16.89, -3.77, -5.68], ["Rh", 9.44, -13.22, -3.8], ["Rh", 11.39, -11.35, -3.83], ["Rh", 13.26, -9.48, -3.79], ["Rh", 15.11, -7.54, -3.81], ["Rh", 16.89, -5.58, -3.7], ["Rh", 9.48, -15.02, -1.76], ["Rh", 11.39, -13.25, -2.05], ["Rh", 13.32, -11.46, -1.8], ["Rh", 15.17, -9.43, -1.94], ["Rh", 17.09, -7.56, -1.89], ["Rh", 16.95, -9.46, 0.13], ["Rh", 18.91, -7.55, 0.03], ["Rh", 5.58, -7.63, -9.49], ["Rh", 9.02, -4.16, -9.57], ["Rh", 7.66, -7.48, -7.68], ["Rh", 9.58, -5.64, -7.51], ["Rh", 13.24, -1.81, -7.45], ["Rh", 15.11, 0.11, -7.52], ["Rh", 7.65, -9.48, -5.76], ["Rh", 9.5, -7.55, -5.68], ["Rh", 11.39, -5.71, -5.64], ["Rh", 13.21, -3.76, -5.68], ["Rh", 15.12, -1.79, -5.68], ["Rh", 7.62, -11.3, -3.77], ["Rh", 9.56, -9.47, -3.81], ["Rh", 11.36, -7.58, -3.76], ["Rh", 13.24, -5.64, -3.78], ["Rh", 15.06, -3.71, -3.77], ["Rh", 7.56, -13.18, -1.87], ["Rh", 9.49, -11.35, -1.89], ["Rh", 11.37, -9.51, -1.87], ["Rh", 13.23, -7.55, -1.88], ["Rh", 16.98, -3.7, -1.84], ["Rh", 7.52, -15.17, 0.11], ["Rh", 11.32, -11.46, 0.02], ["Rh", 13.26, -9.5, 0.02], ["Rh", 15.13, -7.54, 0.04], ["Rh", 17.03, -5.62, 0.01], ["Rh", 9.6, -2.12, -7.78], ["Rh", 15.06, -9.45, 2.05], ["Rh", 16.99, -7.55, 1.93], ["Rh", 3.76, -7.61, -7.53], ["Rh", 5.7, -5.64, -7.65], ["Rh", 7.57, -3.78, -7.46], ["Rh", 7.56, -5.64, -5.67], ["Rh", 9.51, -3.77, -5.67], ["Rh", 11.29, -1.83, -5.61], ["Rh", 13.21, 0.08, -5.68], ["Rh", 5.62, -9.47, -3.99], ["Rh", 7.64, -7.62, -3.79], ["Rh", 9.43, -5.62, -3.77], ["Rh", 11.38, -3.76, -3.84], ["Rh", 13.19, -1.83, -3.82], ["Rh", 15.08, 0.05, -3.79], ["Rh", 5.67, -11.29, -1.86], ["Rh", 9.53, -7.66, -1.84], ["Rh", 11.35, -5.64, -1.89], ["Rh", 13.22, -3.75, -1.89], ["Rh", 15.05, -1.89, -1.9], ["Rh", 7.52, -11.31, 0.05], ["Rh", 9.49, -9.49, 0.08], ["Rh", 11.39, -7.6, 0.05], ["Rh", 13.23, -5.62, 0.0], ["Rh", 15.12, -3.72, -0.01], ["Rh", 7.52, -13.3, 1.92], ["Rh", 9.45, -11.36, 1.99], ["Rh", 11.43, -9.52, 1.97], ["Rh", 13.27, -7.53, 1.88], ["Rh", 15.16, -5.61, 1.87], ["Rh", 17.01, -3.72, 1.9], ["Rh", 15.13, -7.49, 3.83], ["Rh", 17.03, -5.65, 3.77], ["Rh", 3.78, -5.68, -5.74], ["Rh", 5.61, -3.77, -5.79], ["Rh", 7.56, -1.94, -5.66], ["Rh", 3.72, -7.62, -3.8], ["Rh", 6.77, -4.28, -3.54], ["Rh", 9.0, -2.71, -3.34], ["Rh", 11.3, 0.13, -3.81], ["Rh", 13.25, 1.97, -3.83], ["Rh", 5.68, -7.67, -1.86], ["Rh", 7.67, -5.86, -1.8], ["Rh", 11.29, -1.83, -1.94], ["Rh", 13.24, 0.07, -1.91], ["Rh", 5.61, -9.45, 0.09], ["Rh", 7.59, -7.66, 0.07], ["Rh", 9.51, -5.77, 0.11], ["Rh", 11.34, -3.72, -0.01], ["Rh", 13.23, -1.86, -0.02], ["Rh", 15.1, 0.04, -0.01], ["Rh", 5.65, -11.37, 1.9], ["Rh", 7.57, -9.45, 1.96], ["Rh", 9.5, -7.64, 1.97], ["Rh", 11.37, -5.67, 1.91], ["Rh", 13.25, -3.73, 1.89], ["Rh", 15.12, -1.83, 1.89], ["Rh", 7.51, -11.35, 3.81], ["Rh", 9.54, -9.42, 3.93], ["Rh", 11.45, -7.6, 3.79], ["Rh", 13.33, -5.59, 3.73], ["Rh", 15.14, -3.69, 3.73], ["Rh", 13.28, -7.19, 5.73], ["Rh", 15.24, -5.56, 5.65], ["Rh", 3.64, -3.7, -3.85], ["Rh", 5.65, -1.88, -3.84], ["Rh", 8.59, -0.07, -4.12], ["Rh", 3.7, -5.7, -1.91], ["Rh", 11.37, 1.96, -1.92], ["Rh", 13.2, 3.84, -1.78], ["Rh", 5.71, -5.67, -0.04], ["Rh", 7.69, -3.77, 0.03], ["Rh", 11.42, 0.08, 0.01], ["Rh", 13.25, 1.93, 0.02], ["Rh", 5.67, -7.58, 1.92], ["Rh", 7.6, -5.72, 1.94], ["Rh", 9.49, -3.79, 1.97], ["Rh", 11.39, -1.85, 1.91], ["Rh", 13.26, 0.08, 1.93], ["Rh", 5.62, -9.47, 3.77], ["Rh", 7.54, -7.56, 3.82], ["Rh", 9.51, -5.7, 3.83], ["Rh", 11.41, -3.78, 3.85], ["Rh", 13.26, -1.82, 3.82], ["Rh", 15.18, 0.08, 3.78], ["Rh", 5.48, -11.21, 5.82], ["Rh", 7.5, -9.5, 5.74], ["Rh", 15.19, -1.74, 5.64], ["Rh", 7.66, 1.65, -2.06], ["Rh", 13.47, -5.55, 7.78], ["Rh", 15.35, -3.65, 7.45], ["Rh", 1.82, -3.76, -1.89], ["Rh", 3.71, -1.86, -1.9], ["Rh", 5.61, -0.04, -1.9], ["Rh", 3.76, -3.77, -0.02], ["Rh", 5.64, -1.91, 0.01], ["Rh", 7.67, -0.22, -0.2], ["Rh", 9.43, 1.96, 0.03], ["Rh", 3.78, -5.65, 1.91], ["Rh", 5.7, -3.78, 1.92], ["Rh", 7.57, -1.89, 1.96], ["Rh", 9.47, -0.01, 1.89], ["Rh", 11.3, 1.92, 1.93], ["Rh", 3.76, -7.55, 3.76], ["Rh", 5.68, -5.67, 3.79], ["Rh", 7.6, -3.83, 3.83], ["Rh", 9.49, -1.88, 3.86], ["Rh", 11.35, 0.01, 3.82], ["Rh", 5.63, -7.56, 5.71], ["Rh", 7.61, -5.68, 5.72], ["Rh", 9.48, -3.76, 5.73], ["Rh", 11.37, -1.88, 5.69], ["Rh", 5.68, -9.4, 7.79], ["Rh", 7.58, -7.57, 7.64], ["Rh", 9.54, -5.67, 7.56], ["Rh", 1.88, -1.88, 0.0], ["Rh", 3.84, 0.09, 0.1], ["Rh", 5.82, 1.87, -0.15], ["Rh", 1.89, -3.75, 1.92], ["Rh", 3.82, -1.88, 1.93], ["Rh", 5.79, -0.03, 1.88], ["Rh", 3.84, -3.77, 3.81], ["Rh", 3.81, -5.63, 5.67], ["Rh", 3.8, -7.43, 7.69], ["Rh", 20.73, -11.21, -1.87]]}, "notes_on_the_results": {"doubts": ["In the relaxation up to 20 of a cell's atoms on sites moved by over 0.6 Å, so many of its defects may have changed their form, and the name says only how they began.", "A relaxation stopped early, with forces of up to 0.19 eV/Å and pressures of up to 0.2 GPa."]}, "run_times": ["relaxations with the learned potential PET-MAD, and not DFT, 4 runs (208 atoms): 39 to 254 s each on 4 vCPUs (AMD EPYC, Intel Xeon).", "PBEsol relaxation, in VASP, 9 runs (208 atoms): 1,343 to 9,850 s each on 32 vCPUs (AMD EPYC, Intel Xeon).", "r²SCAN single point with optical matrix elements, in VASP, 6 runs (208 atoms): 2,583 to 5,093 s each on 32 vCPUs (AMD EPYC).", "PBEsol single point with optical matrix elements, in VASP, 6 runs (208 atoms): 1,540 to 6,629 s each on 32 vCPUs (AMD EPYC, Intel Xeon).", "LDA single point with optical matrix elements, in VASP, 6 runs (208 atoms): 1,987 to 5,068 s each on 32 vCPUs (AMD EPYC, Intel Xeon)."]}